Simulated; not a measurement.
{"formula": "Cs2YScSe4", "space_group": "P-3m1", "property": "effective masses", "method": {"name": "r²SCAN+rVV10 without spin–orbit coupling or phonons, as the bare bands' conductivity masses, averaged over each edge's carriers at 300 K", "program": "The DFT code and BoltzTraP2 26.3.1", "known_error": "In our tests against HSE06 with spin–orbit coupling, r²SCAN's mean masses were 8% off for the electrons of 12 semiconductors and 13% off for the holes of nine, which were mostly too light."}, "notes": ["A carrier's mass is the harmonic mean over directions.", "The distance to the next band is the least at one k-point, among the states within 0.1 eV of the edge.", "Spin–orbit coupling splits a degenerate valence top, and can make the holes' density-of-states mass lighter.", "The remaining notes are on the crystal's structure and ground state.", "The gap in r²SCAN+rVV10 is typically 20 to 30% too narrow, by our tests."], "values": {"electron_mass_mₑ": 0.68, "electron_masses_by_direction_mₑ": {"in the ab plane": 0.6, "along c": 0.94}, "electron_density_of_states_mass_mₑ": 1.6, "effective_density_of_conduction_states_at_300_K_per_cm3": 5e+19, "conduction_bottom_at": "M", "distance_to_the_next_conduction_band_eV": 0.25, "hole_mass_mₑ": 0.87, "hole_masses_by_direction_mₑ": {"in the ab plane": 0.58, "along c": 34}, "hole_density_of_states_mass_mₑ": 2.6, "effective_density_of_valence_states_at_300_K_per_cm3": 1e+20, "valence_top_at": "Γ", "distance_to_the_next_valence_band_eV": 0.0}, "structure": {"cell": {"a": 4.116, "c": 16.515}, "sites": [["Cs", "2d", "1/3", "2/3", 0.2547], ["Y", "1a", 0, 0, 0], ["Sc", "1b", 0, 0, 0.5], ["Se", "2d", "1/3", "2/3", 0.5865], ["Se", "2d", "1/3", "2/3", 0.9034]], "relaxed_in": "r²SCAN+rVV10", "starting_structure": "a calculated one from the Open Quantum Materials Database"}, "ground_state": {"method": "r²SCAN+rVV10", "program": "dft", "energy_above_hull_meV_per_atom": 8, "magnetic_order": "none"}, "notes_on_the_results": {"notes": ["Two bands meet at the valence top, to within 5 meV."]}, "run_times": {"this_property": ["r²SCAN+rVV10 single point with band energies, 2 runs (8 atoms, 72 k-points): 13 s (bands at 1 k-point) and 17 s (bands at 36 k-points) on 4 vCPUs (Intel Xeon).", "r²SCAN+rVV10 single point with band energies, 5 runs (8 atoms, 72 k-points): from 4 s (bands at 123 k-points) to 20 s (bands at 320 k-points) on 16 vCPUs, summing to 44 s.", "BoltzTraP2, band interpolation and Boltzmann transport (8 atoms, 7 bands, 378 irreducible k-points): 33 s on 4 vCPUs (AMD EPYC).", "Together these used 16 vCPU-minutes."]}}